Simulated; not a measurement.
{"what": "The passage of one HF molecule from the gas through monolayer h-BN with a divacancy.", "series": ["Gases through monolayer h-BN with a divacancy (the gas changes)", "HF through openings in monolayer h-BN (the opening changes)", "HF through sheets with a divacancy (the sheet changes)"], "method": "Plane-wave PAW DFT in VASP 6.6.1, with Gaussian smearing of 0.01 eV, and a correction of the energy for the cell's dipole. Structures, and every value that names no other method, are from r²SCAN+rVV10 on Γ alone, at its own lattice constant. Structures, paths and vibrations are on quicker settings (450 eV, coarser grids and softer datasets), and the values under energies are single points at 500 eV. At each minimum and top the next lower total moment was tried too. So was the next higher, if the free guest and the empty sheet have that much, if moments were opposed, or if the gap for turning a spin was under 1.2 eV. Where a low-lying state had two or more unpaired electrons on separate atoms, one start with those opposed was tried as well. The values of HSE06+D3(BJ), rev-vdW-DF2, RPBE+D3(0) are single points at those structures, from r²SCAN+rVV10's lowest spin state and any of another total within 0.4 eV, and not their own minima or saddles. D3 is added by the library dftd3, with no three-body term. The periodic cell is neutral, with one guest, and the sheet free-standing, with no substrate or field. Spin is collinear, with no spin–orbit coupling. Energies are static, with no zero-point or thermal terms, except where they say so.", "search": "The learned potential PET-MAD-S 1.6 proposed the structures. It relaxed the gas from 36 random places and turns within the sheet, each at a fixed height and within 2.1 Å of the defect's middle, and from ten above it. From 0 of the lowest of those in which the gas and the sheet stayed whole, it pulled the gas out to both sides, which gave no whole way through. For its well, r²SCAN+rVV10 also relaxed the gas from just over that middle, in two turns. Minima were relaxed in r²SCAN+rVV10 with every atom free and the cell fixed. No way was tried on which the gas comes out in pieces or changes atoms with the sheet, and reactions weren't searched for, so a lower route or minimum may exist.", "lab_check": "This kind missed four of its five marks against measurements, in r²SCAN+rVV10, one of them only for want of two rates. The barriers out of bilayer silica's cage for Ar, Kr and Xe are 1% under, 11% over and 22% over those that we infer from release temperatures on Ru (Zhong et al., Adv. Funct. Mater. 29, 1806583), so their rise from Ar to Xe is 57% too steep. Ten wells on graphene are 19% deeper in all than values scaled from graphite's, and neon's twice as deep. Three wells' heights are within 4%. Of twelve measured limits on rates through perfect sheets, ten are met, and for two we have no rate. We found no measured barrier for a known vacancy, boundary or hole, so those are unchecked.", "known_errors": "The search can miss a lower path or minimum. Eight random cases were searched again, harder and from another seed: seven gave the same within 2 meV, and one a top 16% higher. In cells 1.8 times as large, three cases on graphene and h-BN had tops and wells within 7%. The other functionals are at the main one's lattice constant, so part of their spread is strain. In graphene and h-BN, RPBE gains about 0.8 eV for each Å by which the sheet's bonds lengthen in all, which can be most of a low barrier, and rev-vdW-DF2 a third of that. On the chalcogenides that turns the relaxations' noise into up to 0.01 eV, or all of helium's well. ", "definitions": "Energies count from the free, relaxed gas and the empty sheet, unless they say otherwise. The path runs from above the sheet to below it. A height is that of the gas's centre of mass over the sheet's middle plane, as that lies about the opening. A well is a minimum in which the gas is whole, and none of its atoms lies within 1.2 times their covalent radii's sum of one of the sheet's. A minimum that fails that test counts as bonded, but for a noble gas's. The energy that is simply called the well's is that of the lowest before the path's first hump, or where the faces are alike, of any deeper one after its last, whose mirror image would come first. One within the opening is any between the first and last humps, and can lie outside the sheet. The contacts are the shortest, and the tightest for the atoms' covalent radii, and needn't be whole shells. An element's widening is the mean move, away from the gas and within the sheet's plane, of its atom that is nearest to the gas and any up to 0.3 Å further. A tilt is the angle of the line from its F to its H from the upward normal.", "empty_sheet": {"cell": "B35N35", "lattice_constant_A": 2.498, "faces_are_alike": true, "widest_straight_channel_radius_to_the_nuclei_A": 1.8, "buckling_A": 0.03, "cell_moment_muB": 0, "gap_between_the_cells_levels_at_Γ_eV": {"r²SCAN+rVV10": 2.36, "HSE06+D3(BJ)": 3.51}, "about": "It was relaxed from the lowest form that an earlier search, in our DFT code, had found from starts near the plain cut. One whose atoms have hopped to other sites could be lower.", "largest_move_as_the_opening_relaxed_A": 0.34}, "free_gas": {"bonds_A": ["F–H 0.928"], "moment_muB": 0}, "outcome": "There is no barrier to give, as the learned potential found no way on which the gas came through whole and left the sheet's atoms in their places. DFT didn't test that. The search met a minimum in which the gas has broken, 5.67 eV under the free gas in r²SCAN+rVV10, which includes any change in the sheet's own form. The barrier to that wasn't calculated.", "energies": {"well_over_the_free_gas_eV": {"r²SCAN+rVV10": -0.37, "HSE06+D3(BJ)": -0.28, "rev-vdW-DF2": -0.32, "RPBE+D3(0)": -0.31}, "bonded_minimum_over_the_free_gas_eV": {"r²SCAN+rVV10": -5.67, "HSE06+D3(BJ)": -5.75, "rev-vdW-DF2": -4.87, "RPBE+D3(0)": -4.45}}, "agreement": {"well_over_the_free_gas": "The 4 functionals span 0.090 eV (24% of r²SCAN+rVV10's value), and agree on the sign."}, "well": {"height_A": 2.59, "from_the_axis_A": 0.71, "tilt_degrees": 154, "own_bonds_A": ["F–H 0.952"], "closest_contacts_A": ["H to N 1.81"], "bader_charge_e": -0.06, "largest_move_of_a_sheet_atom_A": 0.11, "cell_moment_muB": 0, "gap_between_the_cells_levels_at_Γ_eV": {"r²SCAN+rVV10": 1.8, "HSE06+D3(BJ)": 2.88}}, "bonded_minimum": {"height_A": -0.01, "from_the_axis_A": 0.76, "tilt_degrees": 89, "own_bonds_A": ["F–H 2.044"], "closest_contacts_A": ["H to N 1.07", "F to B 1.49", "F to B 1.51"], "bader_charge_e": -0.31, "largest_move_of_a_sheet_atom_A": 0.38, "sheet_bonds_opened": ["B–B from 1.94 to 2.70 Å"], "cell_moment_muB": 0, "gap_between_the_cells_levels_at_Γ_eV": {"r²SCAN+rVV10": 3.67, "HSE06+D3(BJ)": 4.57}}, "structures": {"about": "Cartesian positions in Å, from r²SCAN+rVV10, of the guest and then of 24 of the sheet's atoms about its way.", "cell": [[14.99, 0.0, 0.0], [-7.495, 12.982, 0.0], [0.0, 0.0, 14.0]], "empty": ["B -1.98 2.48 0.00", "N -0.88 1.57 0.00", "N -1.92 3.93 0.01", "B 0.84 -1.61 0.00", "N 1.96 -2.52 0.01", "B 1.81 0.07 0.00", "N 3.16 -0.43 0.00", "B 0.48 2.24 -0.01", "N 1.76 1.56 -0.01", "B -0.65 4.60 0.00", "N 0.55 3.78 -0.01", "B 3.23 -1.86 0.01", "B 4.38 0.32 0.00", "B 3.02 2.39 -0.01", "B 1.81 4.57 -0.01", "N -4.36 -0.31 0.00", "B -4.31 -1.74 -0.01", "N -3.00 -2.36 -0.01", "B -3.14 0.48 0.00", "N -1.80 -0.02 -0.01", "N -3.26 1.88 0.01", "B -0.56 -3.82 -0.01", "B -1.70 -1.53 -0.01", "N -0.47 -2.30 -0.01"], "well": ["F -0.37 0.59 2.63", "H -0.62 0.93 1.77", "B -1.98 2.49 0.06", "N -0.86 1.59 0.11", "N -1.91 3.93 0.07", "B 0.84 -1.61 0.00", "N 1.95 -2.52 0.02", "B 1.81 0.08 -0.02", "N 3.16 -0.43 -0.02", "B 0.51 2.27 -0.01", "N 1.76 1.57 -0.05", "B -0.64 4.60 0.04", "N 0.55 3.79 0.00", "B 3.22 -1.86 0.01", "B 4.38 0.32 -0.03", "B 3.03 2.40 -0.04", "B 1.82 4.58 -0.01", "N -4.37 -0.31 -0.04", "B -4.31 -1.74 -0.03", "N -3.01 -2.37 -0.02", "B -3.15 0.47 -0.03", "N -1.82 -0.06 -0.05", "N -3.25 1.88 0.00", "B -0.56 -3.82 0.01", "B -1.71 -1.56 -0.01", "N -0.48 -2.31 0.00"], "bonded_minimum": ["F 0.75 -0.44 0.01", "H -1.14 0.34 0.05", "B -1.84 2.51 0.04", "N -0.63 1.82 0.05", "N -1.88 3.98 0.01", "B 0.65 -1.92 0.01", "N 1.90 -2.54 0.00", "B 1.99 0.42 0.01", "N 3.14 -0.37 0.00", "B 0.55 2.52 0.03", "N 1.86 1.79 0.01", "B -0.63 4.69 0.00", "N 0.63 3.98 0.01", "B 3.15 -1.82 -0.01", "B 4.40 0.37 0.00", "B 3.12 2.53 0.00", "B 1.86 4.69 0.00", "N -4.40 -0.36 0.02", "B -4.38 -1.80 0.01", "N -3.13 -2.52 0.01", "B -3.15 0.36 0.03", "N -1.94 -0.37 0.04", "N -3.13 1.81 0.03", "B -0.63 -3.97 0.00", "B -1.90 -1.76 0.02", "N -0.61 -2.50 0.01"]}, "run_times": ["r²SCAN+rVV10 relaxations of the perfect sheet's unit in VASP, at eight lattice constants (2 atoms): 412 s on 8 vCPUs (AMD EPYC).", "r²SCAN+rVV10 relaxation in VASP, with any trials of other spin states, 6 runs (70 to 72 atoms): 821 to 2,589 s each on 16 vCPUs (AMD EPYC, Intel Xeon).", "r²SCAN+rVV10 relaxation in VASP, with any trials of other spin states (2 atoms): 159 s on 8 vCPUs (Intel Xeon).", "a search for resting places and paths, by the learned potential PET-MAD-S 1.6 (72 atoms): 377 s on 8 vCPUs (AMD EPYC).", "single points in VASP, with any trials of other spin states, by r²SCAN+rVV10, rev-vdW-DF2, RPBE+D3(0), 3 runs (70 to 72 atoms): 626 to 3,489 s each on 16 vCPUs (AMD EPYC, Intel Xeon).", "single points in VASP, with any trials of other spin states, by r²SCAN+rVV10, HSE06+D3(BJ), 3 runs (70 to 72 atoms): 361 to 473 s each on 32 vCPUs (AMD EPYC, Intel Xeon).", "the guest's vibrations by finite differences, in r²SCAN+rVV10, in VASP (2 atoms): 469 s on 8 vCPUs (AMD EPYC).", "single points in VASP, with any trials of other spin states, by r²SCAN+rVV10, rev-vdW-DF2, RPBE+D3(0) (2 atoms): 189 s on 8 vCPUs (AMD EPYC).", "single points in VASP, with any trials of other spin states, by r²SCAN+rVV10, HSE06+D3(BJ) (2 atoms): 150 s on 8 vCPUs (AMD EPYC).", "single points in VASP, with any trials of other spin states, by r²SCAN+rVV10 (2 atoms): 62 s on 8 vCPUs (AMD EPYC)."]}